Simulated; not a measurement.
{"formula": "RbSrTmBr6", "space_group": "P-31c", "property": "refractive index and optical absorption", "method": {"name": "r²SCAN+rVV10 by independent particles, moved to HSE06's gap, without excitons, local fields, phonons or spin–orbit coupling", "program": "our DFT code", "known_error": "We have no test with 4f electrons held in the core, and in our tests on 54 other crystals with direct gaps over 1.2 eV, it missed the refractive index measured below the gap by 3% on average."}, "notes": ["The 4f electrons of Tm are held in the core, so every transition from or to them is missing, and the real crystal can absorb light below these onsets.", "The onsets rest on HSE06's gap, which is too narrow in such halides, and leave out excitons, which lower a real edge and so take back part of that error. In our tests on five, that gap lay from 1.5 eV under the measured edge of absorption to 0.3 above it.", "The remaining notes are on the crystal's structure and ground state.", "Tm is calculated as trivalent, with its 4f electrons held in the core, so their moment and levels are left out. Its PAW file is pslibrary's, regenerated with an added f projector that was set by agreement with VASP.", "Tm's empty 4f level may really lie below the conduction band, and narrow the gap.", "The gap in r²SCAN+rVV10 is usually too narrow, unless a real 4f level lies inside it."], "values": {"refractive_index_at_long_wavelengths": 1.71, "electronic_permittivity": 2.92, "refractive_index_at_589_nm": 1.74, "refractive_index_at_589_nm_by_polarisation": {"across c": 1.74, "along c": 1.73}, "birefringence_at_long_wavelengths": 0.012, "birefringence_at_589_nm": 0.013, "abbe_number": 33, "onset_of_direct_absorption_at_1_per_μm_eV": 6.0, "onset_above_band_gap_eV": 0.02, "onset_of_direct_absorption_at_10_per_μm_eV": 6.07, "direct_absorption_at_589_nm_per_μm": 0, "efficiency_of_an_ideal_solar_cell_0.5_μm_thick_by_direct_absorption_percent": 0.0}, "structure": {"cell": {"a": 7.597, "c": 13.778}, "sites": [["Rb", "2b", 0, 0, 0], ["Sr", "2c", "1/3", "2/3", 0.25], ["Tm", "2d", "2/3", "1/3", 0.25], ["Br", "12i", 0.0277, 0.3862, 0.6326]], "relaxed_in": "r²SCAN+rVV10", "starting_structure": "a calculated one from the Alexandria database"}, "ground_state": {"method": "r²SCAN+rVV10", "program": "our DFT code", "energy_above_hull_meV_per_atom": 32, "magnetic_order_without_4f_moments": "none"}, "notes_on_the_results": {"notes": ["Every transition is moved up by 0.67 eV, which makes the least direct gap 5.99 eV, as in HSE06. That is also its band gap, to within 0.02 eV.", "The transition across r²SCAN+rVV10's least direct gap, at M, is forbidden or nearly so: its Kane energy 2|p|²/m is under 0.01 eV. The first transition at that point whose mean Kane energy is 1 eV or more lies 0.33 eV higher. But absorption is strong just above that gap, so the transition across the least direct gap doesn't describe the edge.", "The polarisations' onsets lie close together: their spread, from where one reaches 1 per μm to where all do, is 0.02 eV.", "Up to 13 eV, the mean ε₂, smoothed by 0.1 eV, has peaks of 5.1 at 6.5 eV and 4.7 at 9.1 eV."]}, "run_times": {"this_property": ["Our DFT code, HSE06 single point with band energies (18 atoms, 12 k-points, bands at 4 k-points): 3.5 min on 16 vCPUs (Intel Xeon).", "Our DFT code, r²SCAN+rVV10 single point with independent-particle optics (18 atoms, 32 k-points, 208 bands, k·p interpolation between the k-points): 2.8 min on 4 vCPUs (Intel Xeon).", "Our DFT code, r²SCAN+rVV10 single point with independent-particle optics (18 atoms, 32 k-points, 1 k-point for the optics, 81 empty bands): 70 s on 4 vCPUs (Intel Xeon).", "Together these used 73 vCPU-minutes."]}}